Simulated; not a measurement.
{"formula": "Rh2IrGa3", "space_group": "P4/mmm", "property": "surface energy and work function", "of": {"face": "(1 0 3)", "termination": "Rh2IrGa3, with Rh2IrGa3 at 2.13 Å beneath it as cut"}, "method": {"name": "r²SCAN on a slab", "program": "dft", "known_error": "In our r²SCAN tests, work functions were 0.2 eV too low on average and up to 0.7 (37 faces of 16 crystals), and five elements' mean surface energies within 21% of measurement; compounds' are untested."}, "notes": ["The surface stress is rough: in our test on one face of a metal, it went from 0.8 to 1.9 N/m with the mesh and the thickness.", "The slab is bare and stoichiometric. A learned potential (PET-OMat) chose its cut and starting positions, from which r²SCAN relaxed it. A reconstruction may have been missed, and no other thickness was tried.", "The values leave out spin–orbit coupling."], "values": {"surface_energy_J_per_m2": 1.31, "work_function_eV": 4.97, "tensile_surface_stress_averaged_over_directions_N_per_m": 5.0, "outer_atoms_move_out_from_slab_middle_A": {"Ga": 0.17, "Rh": -0.11, "Ir": -0.14}}, "structure": {"cell": {"a": 3.01, "c": 9.039}, "sites": [["Rh", "2g", 0, 0, 0.3342], ["Ir", "1a", 0, 0, 0], ["Ga", "1d", 0.5, 0.5, 0.5], ["Ga", "2h", 0.5, 0.5, 0.1695]], "relaxed_in": "r²SCAN", "starting_structure": "a calculated one from the Alexandria database", "slab": {"atoms": 30, "thickness_A": 10.6, "surface_cell": {"a": 3.01, "b": 12.78, "gamma": 90.0}}}, "ground_state": {"method": "r²SCAN", "program": "dft", "energy_above_hull_meV_per_atom": 2, "magnetic_order": "none"}, "notes_on_the_results": {"notes": ["The cut breaks 20.8 Rh–Ga (2.60 Å), 15.6 Ga–Ga (2.99 to 3.06 Å), 10.4 Ir–Ga (2.62 Å), 7.8 Rh–Rh (3.00 to 3.01 Å), 5.2 Rh–Ir (3.02 Å) and 2.6 Ir–Ir (3.01 Å) bonds per nm², for the two new faces together."]}, "run_times": {"this_property": ["The learned potential PET-OMat, first guess at the structure, which DFT may not use (6 atoms): 8 s on 4 vCPUs (AMD EPYC).", "The learned potential PET-OMat, screening and relaxations of candidate slabs, 3 runs (at most 112 atoms): from 28 s (1 face) to 3.8 min (14 faces) on 16 vCPUs (AMD EPYC), summing to 5.5 min.", "r²SCAN relaxation in a fixed cell, 3 runs (cell with vacuum): from 13 s (24 atoms, 81 k-points, 5 steps) to 88 s (30 atoms, 36 k-points, 4 steps) on 16 vCPUs, summing to 2.6 min.", "r²SCAN single point, 5 runs: from 6 s (12 atoms, 1,352 k-points) to 89 s (60 atoms, 81 k-points, cell with vacuum) on 16 vCPUs, summing to 3.5 min.", "r²SCAN single point (6 atoms, 2,790 k-points): 71 s on 4 vCPUs (Intel Xeon).", "Together these used 3.2 vCPU-hours.", "These runs were for 3 cuts of its faces together."]}}